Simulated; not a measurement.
{"formula": "ZrIr3B4", "space_group": "P6_3/m", "property": "Mössbauer parameters", "of": {"nucleus": "193Ir"}, "method": {"name": "r²SCAN", "program": "dft", "known_error": "These runs use's own PAW data, which differ from the ground state's."}, "notes": ["Spin–orbit coupling is left out, which can move the gradients at and beside Ir. In our tests it moved some heavy elements' by next to nothing, and Bi's in Bi₂Se₃ by over half."], "structure": {"cell": {"a": 7.585, "c": 3.527}, "sites": [["Zr", "2c", "1/3", "2/3", 0.25], ["Ir", "6h", 0.3309, 0.074, 0.25], ["B", "2b", 0, 0, 0], ["B", "6h", 0.4474, 0.3967, 0.25]], "relaxed_in": "r²SCAN", "starting_structure": "a calculated one from the Materials Project"}, "values": {"sites": {"Ir": {"isomer_shift_mm_per_s": 0.14, "quadrupole_splitting_mm_per_s": 1.65, "Vzz_1e21_V_per_m2": 10.3, "asymmetry": 0.47, "Vzz_axis": "along c"}}}, "ground_state": {"method": "r²SCAN", "program": "dft", "energy_above_hull_meV_per_atom": 4, "magnetic_order": "none"}, "notes_on_the_results": {"notes": ["The parameters are for atoms at rest. Velocities are for the γ ray of 73 keV. The splitting has the sign of eQVzz, for the ground level's tabulated quadrupole moment Q of +751 mb (Stone, IAEA, INDC(NDS)-0833, 2021).", "By Löwdin's projections in the DFT code, Ir's d orbitals hold 7.79 electrons, and dxy + dx²−y² − (dxz + dyz)/2 − dz² is −0.05, with z along the axis of Vzz. These counts move charge from anions to cations, so they compare only between sites with like neighbours, and to about 0.03 electron. A positive imbalance makes Vzz more positive, but uneven p orbitals, which aren't counted, often outweigh it.", "The isomer shift is against Ir metal, from the density at the nucleus by a straight line that is fitted to the measured shifts of 7 sites. So few sites make the known error itself unsure, and five of them are complex ions, which we calculated in salts of our own choice."]}, "run_times": {"this_property": ["r²SCAN single point with electric field gradients (16 atoms, 1,350 k-points): 36 s on 4 vCPUs (Intel Xeon).", "r²SCAN single point with electric field gradients on a coarser k-mesh as a check (16 atoms, 686 k-points): 26 s on 4 vCPUs (Intel Xeon).", "r²SCAN single point (16 atoms, 686 k-points): 7 s on 16 vCPUs (AMD EPYC).", "Together these used 6.0 vCPU-minutes."]}}